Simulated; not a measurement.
{"formula": "Hf2CSe", "space_group": "P6_3/mmc", "property": "relaxed structure and formation energy", "method": {"name": "r²SCAN", "program": "dft", "known_error": "On compounds other than oxides and halides in our tests, it missed measured formation enthalpies by 0.06 eV per atom and volumes by 1.6% on average. Its competing phases and elements may have used any of our builds. Put on one zero, their energies agreed within 0.13 meV per atom in nine of ten, but about one magnetic run in fifty ended in another state."}, "notes": ["A learned potential took the relaxation's first steps, and DFT finished it. No distortion of lower symmetry was looked for, except any that an order of spins or orbitals brings, so the crystal may be unstable against one.", "The values with spin–orbit coupling rest on a further run, with no atom moved. All the others leave it out.", "The hull is built from a list of measured and predicted phases of these elements, in the same method. Most of those were relaxed by a learned potential and then loosely by DFT, which in a few left the potential's cell as it was.", "In our tests the cohesive energies of 22 transition metals missed by 0.4 eV per atom on average, and a compound carries its elements' errors in proportion.", "The states at the Fermi level are averaged over about 0.1 eV.", "Our list of phases has no other structure of this formula, so none was compared."], "structure": {"cell": {"a": 3.435, "c": 12.407}, "sites": [["Hf", "4f", "1/3", "2/3", 0.5945], ["C", "2a", 0, 0, 0], ["Se", "2c", "1/3", "2/3", 0.25]], "relaxed_in": "r²SCAN", "before_relaxation": {"source": "a calculated one, made by putting other elements into a structure from the Materials Project or the Crystallography Open Database and relaxing it with the learned potential PET-OMat", "space_group": "P6_3/mmc", "cell": {"a": 3.451, "c": 12.437}, "sites": [["Hf", "4f", "1/3", "2/3", 0.5935], ["C", "2a", 0, 0, 0], ["Se", "2c", "1/3", "2/3", 0.25]]}}, "values": {"formation_energy_eV_per_atom": -1.307, "energy_above_hull_meV_per_atom": 0, "cohesive_energy_eV_per_atom": 7.02, "band_gap_eV": 0.0, "states_at_fermi_level_per_eV_per_atom": 0.15, "unenhanced_sommerfeld_coefficient_mJ_per_K2_per_mol_of_atoms": 0.34, "density_g_per_cm3": 11.73, "volume_Å3_per_atom": 15.85, "magnetic_order": "none", "formation_energy_with_spin_orbit_eV_per_atom": -1.304, "band_gap_with_spin_orbit_eV": 0.0, "states_at_fermi_level_with_spin_orbit_per_eV_per_atom": 0.15, "dimensions_of_bonding": 3, "is_polar": false, "nearest_neighbours_Å": {"Hf–C": 2.3, "Hf–Se": 2.77}, "neighbours": {"Hf": "3 C at 2.30 Å, 3 Se at 2.77 Å and 9 Hf (3 at 3.07 and 6 at 3.44 Å) [HfC₃Se₃ octahedron, angles 77 to 96°]", "C": "6 Hf at 2.30 Å", "Se": "6 Hf at 2.77 Å"}, "lowest_mixture_of_other_formulas": [{"formula": "HfC", "space_group": "Fm-3m", "share_of_atoms": 0.5, "formation_energy_eV_per_atom": -1.086, "structure_is_from": "the Materials Project"}, {"formula": "HfSe", "space_group": "P-6m2", "share_of_atoms": 0.5, "formation_energy_eV_per_atom": -1.331, "structure_is_by_analogy": true}], "energy_above_that_mixture_meV_per_atom": -99}, "notes_on_the_results": {"notes": ["Through its 3 C and 3 Se, Hf shares a face with 1 Hf, edges with 9 Hf, and corners with 9 Hf (Hf–C/Se–Hf 138 to 180°).", "The formation energy is relative to hcp Hf, graphite and trigonal Se.", "The relaxed crystal is itself among the listed phases, one built by analogy with a form of Hf₂CS.", "No lower state came from starting with parallel spins.", "Its electrons could fill whole bands, but these overlap the next by at least 0.98 eV."]}, "run_times": {"relaxation_and_ground_state": ["The learned potential PET-MAD, first guess at the structure, which DFT may not use (8 atoms): 13 s on 4 vCPUs (AMD EPYC).", "r²SCAN single point, 5 runs (8 atoms): from 6 s (98 k-points, spin-polarised) to 14 s (300 k-points, spin-polarised, light settings) on 4 vCPUs, summing to 48 s.", "r²SCAN relaxation, 2 runs (8 atoms): 12 s (363 k-points, 6 steps) and 12 s (784 k-points, 3 steps) on 4 vCPUs (Intel Xeon).", "r²SCAN single point with band energies (8 atoms, 576 k-points, bands at 180 k-points): 23 s on 4 vCPUs (Intel Xeon).", "r²SCAN single point with density of states (8 atoms, 243 k-points, 1,944-point k-mesh for the density of states): 12 s on 4 vCPUs (Intel Xeon 6975P-C).", "r²SCAN+SOC single point with density of states (8 atoms, 243 k-points, 1,944-point k-mesh for the density of states): 1.7 min on 4 vCPUs (Intel Xeon Platinum 8124M).", "Together these used 15 vCPU-minutes."]}}